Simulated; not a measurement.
{"formula": "CaLaAgTe3", "space_group": "P2_1/m", "property": "point defect", "of": {"defect": "Mg on La's site"}, "method": {"name": "r²SCAN+rVV10 supercell at one k-point, searched from several starting structures in PBEsol, corrected for its size, and set against HSE06's band edges", "program": "VASP 6.6.1, with our DFT code for the band edges and the permittivity, and pydefect 0.10.1 for the correction", "known_error": "Twenty-four acceptors' levels were 0.26 eV from measured ones on average, and mostly too deep; formation energies were 0.5 eV off for Schottky and Frenkel pairs, nearly all in halides, and a like calculation of neutral oxygen vacancies was 0.8 eV off."}, "notes": ["Charges from +1 to −1 were calculated, in a supercell of 48 atoms whose images lie 11.7 Å apart. There, at one mean-value k-point, away from Γ, VASP relaxed eight defect structures with PBEsol, and then, with r²SCAN+rVV10, the best at each charge that the defect held. A relaxation stops, often at its first step in the second functional, once it is predicted to gain under 4 meV more in the first or 8 meV in the second, and that gain is counted. One that runs out of steps may have up to 50 meV left. The size correction (after Kumagai and Oba) uses a static permittivity of 12.6 to 17.5 by axis.", "Only the nearest neighbours are listed, so longer bonds may be left out.", "The remaining notes are on the crystal's structure and ground state.", "r²SCAN+rVV10 puts Cu's and Ag's filled d levels too high, so such a compound's gap is typically 0.6 to 1.1 eV too narrow, and can close.", "With spin–orbit coupling a gap in r²SCAN+rVV10 is usually too narrow, so it needn't be nearer the real one than the gap without."], "caution": "Some of these results are doubtful; see the notes after them.", "structure": {"cell": {"a": 8.944, "b": 4.37, "c": 9.805, "beta": 102.97}, "sites": [["Ag", "2e", 0.0803, 0.25, 0.0794], ["Ca", "2e", 0.6685, 0.25, 0.6651], ["La", "2e", 0.1865, 0.25, 0.7419], ["Te", "2e", 0.0867, 0.25, 0.3697], ["Te", "2e", 0.5815, 0.25, 0.3374], ["Te", "2e", 0.7459, 0.25, 0.9963]], "relaxed_in": "r²SCAN+rVV10", "starting_structure": "a calculated one from the Alexandria database"}, "values": {"host_band_gap_eV": 1.25, "stable_charges": [0, -1], "transition_levels": [{"charges": "0/-1", "above_valence_band_eV": 0.03, "below_conduction_band_eV": 1.22, "kind": "shallow acceptor"}], "formation_energy_with_fermi_level_at_valence_band_top_eV": {"0": 1.55, "-1": 1.58}, "formation_energy_with_fermi_level_in_mid_gap_eV": 0.95, "growth_for_these_energies": {"favours_the_defect": "most", "chemical_potentials_from_elements_at_0_K_eV": {"Mg": -1.81, "La": -4.44}, "in_equilibrium_with": ["the phases into which the crystal would decompose, in its place", "elemental Ag", "solid LaTe₂ from the Materials Project", "solid Ag₂Te from the Materials Project", "solid MgTe from the Materials Project"]}}, "ground_state": {"method": "r²SCAN+rVV10", "program": "our DFT code", "energy_above_hull_meV_per_atom": 21, "magnetic_order": "none"}, "notes_on_the_results": {"notes": ["Aligned by the mean electrostatic potential, HSE06's valence-band top lies 0.23 eV below r²SCAN+rVV10's, and its conduction-band bottom 0.07 eV above r²SCAN+rVV10's, whose gap is 0.95 eV with the supercell's settings. These values leave out spin–orbit coupling, which narrows the ground state's gap by 0.20 eV. Unless it is said below, a deep level stays put while those edges move, so its depth changes by that edge's shift.", "The level (0/−1) is shallow: no deeper state of its hole was found by a search that began in PBEsol, and a hydrogen-like model with a calculated band mass of 0.52 free-electron masses binds it by roughly 0.031 eV.", "At a charge of −1, it has 5 Te at 2.87 to 3.12 Å, where La had 7 Te at 3.23 to 3.56 Å and 3 Ag at 3.64 to 3.93 Å (of which 3 Ag are now 4.39 to 4.45 Å away and 2 Te are now 4.01 to 4.05 Å away), and lies 0.8 Å off the site.", "These energies put the crystal 21 meV per atom above its competing phases of other formulas, which is within the functional's error, so it is taken as level with them, which narrows the chemical potentials' range or fixes them.", "Much of the conduction-band bottom lies on La, whose 4f levels r²SCAN+rVV10 misplaces, so the defect's levels are less sure than usual."]}, "run_times": {"this_property": ["Our DFT code, r²SCAN single point, 2 runs (12 atoms): 14 s (24 k-points) and 23 s (100 k-points) on 4 vCPUs (AMD EPYC).", "Our DFT code, r²SCAN single point with band energies, 2 runs (12 atoms, 72 k-points): 11 s (bands at 33 k-points) and 19 s (bands at 124 k-points) on 16 vCPUs (AMD EPYC).", "Our DFT code, r²SCAN single point with band energies, 2 runs (12 atoms): 15 s (48 k-points, bands at 4 k-points) and 20 s (72 k-points, bands at 22 k-points) on 4 vCPUs.", "Our DFT code, HSE06 single point with band energies (12 atoms, 48 k-points, bands at 3 k-points): 2.3 min on 32 vCPUs (Intel Xeon).", "Our DFT code, HSE06 single point (12 atoms, 48 k-points): 97 s on 32 vCPUs (Intel Xeon).", "Our DFT code, r²SCAN DFPT Γ-point phonons, permittivity and Born charges with their ground state (12 atoms, 72 k-points, further k-points of its own for the field's response): 1.9 min on 16 vCPUs (AMD EPYC).", "pydefect, finite-size charge corrections, 7 runs: 2 s each on 4 vCPUs (AMD EPYC), summing to 14 s.", "Its runs, timed or not, include those on the perfect crystal, and any on an element, but not those behind its hull of competing phases."]}}